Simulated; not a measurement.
{"formula": "InNbF6", "space_group": "R-3m", "property": "band gap under pressure", "method": {"name": "r²SCAN, from cells of slightly less and more volume with the shape and atoms relaxed, at 0 K", "program": "dft", "known_error": "In our tests of r²SCAN on nine mostly stiff crystals without moments, the gap's dE/d ln V was on average 1.0 eV from the measured one and its dE/dP 7 meV per GPa, though a soft crystal's error per GPa can be many times that."}, "notes": ["The remaining notes are on the crystal's structure and ground state.", "The gap of a halide in r²SCAN is typically 25 to 35% too narrow, by our tests."], "structure": {"cell": {"a": 7.692, "c": 7.878}, "sites": [["In", "3a", 0, 0, 0], ["Nb", "3b", 0, 0, 0.5], ["F", "18h", 0.1157, 0.8843, 0.6424]], "relaxed_in": "r²SCAN", "starting_structure": "a calculated one from the Alexandria database"}, "values": {"gap_slope_with_pressure_meV_per_GPa": -366, "gap_slope_with_log_volume_eV": 6.94, "least_direct_gap_slope_with_log_volume_eV": 6.94, "hydrostatic_bulk_modulus_GPa": 19.0}, "ground_state": {"method": "r²SCAN", "program": "dft", "energy_above_hull_meV_per_atom": 10, "band_gap_eV": 3.13, "magnetic_order": "none"}, "notes_on_the_results": {"notes": ["With 2% less and more volume (steps of 0.02 in ln V), and the shape and atoms relaxed, the pressure changes by +0.41 and −0.35 GPa, which is a bulk modulus of 19.0 GPa. Each 1% of volume changes a by 0.23% and c by 0.54%.", "The r²SCAN gap changes by −141 meV when squeezed and by +137 meV when stretched, so dE/d ln V is 6.94 eV and dE/dP is −366.3 meV per GPa.", "The gap stays direct, so the least direct gap has nearly the same slope.", "The remaining notes are on the crystal's structure and ground state.", "The crystal lies 10 meV per atom above another structure of this formula, one from our own calculations in space group P2/c."]}, "run_times": {"this_property": ["r²SCAN relaxation in a fixed cell, 7 runs (8 atoms, 7×7×7 k-mesh): from 4 s (2 steps) to 8 s (3 steps) on 16 vCPUs (AMD EPYC), summing to 41 s.", "r²SCAN single point with band energies, 3 runs (8 atoms, bands at 43 k-points): from 6 s (108 k-points) to 8 s (80 k-points) on 4 vCPUs (AMD EPYC), summing to 22 s.", "Together these used 12 vCPU-minutes."]}}